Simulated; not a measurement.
{"defect": "a vacancy of O", "passivant": "2 H", "place": "0.9 Å into the amorphous SiO₂ from interface 1, the upper (001) face of Si₀.₇₅Ge₀.₂₅ under SiO₂", "stack": "HfO₂/SiO₂ on Si₀.₇₅Ge₀.₂₅(001)", "series": ["2 H at the O vacancy of amorphous SiO₂ in a stack of HfO₂/SiO₂ on Si₀.₇₅Ge₀.₂₅(001), by its depth at interface 1, the upper (001) face of Si₀.₇₅Ge₀.₂₅ under SiO₂"], "model": "The clean cell has 289 atoms and is 10.9 × 10.9 Å in the plane. It repeats 16 Å of Si₀.₇₅Ge₀.₂₅, 6 Å of amorphous SiO₂, 10 Å of amorphous HfO₂ and 6 Å of amorphous SiO₂, with no vacuum. The cell is a periodic stack of 16 Å of Si₀.₇₅Ge₀.₂₅(001), at Si's r²SCAN lattice in the plane, and 10 Å of amorphous HfO₂, of about 9.5 g/cm³, with 6 Å of amorphous SiO₂ between them on each side. The alloy is ordered, and its outermost plane on each face is all Si. The channel's two faces have 24 Si–O and 4 Si–H bonds, and 2 Si–Si between their own atoms. The film has just enough oxygen to close every shell. The learned potentials NEP89 and PET-MAD melted the film and cooled it over about 160 ps, with restraints that kept the faces' chosen bonds, the layers and a small dipole, and kept it from crystallising. It was chosen from several such quenches for a clean gap and a weak field in the channel, in r²SCAN, as HfO₂/SiO₂ on Si(001), whose elements were then changed. r²SCAN made and undid 12 defects in it, to let it settle, and relaxed its atoms and its period. A real interface has many local structures, and this is only one model.", "method": "Plane-wave PAW DFT in our DFT code, with waves that fade out about a cutoff of 510 eV and end at 561, the one k-point (¼, ¼, ¼) and 0.01 eV of Gaussian smearing. The meta-GGA r²SCAN and the screened hybrid HSE06 each relaxed all the atoms, at a fixed lattice. The learned potential PET-MAD, which knows no charge, relaxed 48 starts of the bare defect and 54 with the passivant, and proposed their forms. Rough neutral single points, and then the relaxed states' orbitals, suggested which charges could be stable with the Fermi level between about -1.6 and 2.5 eV on HSE06's scale below. No charge past ±4 was tried, nor past ±2 in a cell that differs from the clean one only by an O atom or an added H. r²SCAN relaxed the likeliest forms, and any that were built by rule, with the charge +2, +1, 0, −1 or −2 when bare and +2, +1 or 0 with the passivant. In each charge that the bare defect or the passivated one held, it also relaxed any new form among the lowest two that another learned potential found from those forms and 32 or more distortions. For the bare and the passivated defect that search had two rounds, whose starts and forms are counted together, repeats included. The second had more and other distortions, and handed up to twice as many forms to r²SCAN. HSE06 relaxed the lowest of them, and further starts. Each charge's lowest state was then solved again with a free spin and a search for lower electronic states. A charge counts only if it stays at the defect, and its periodic images are removed by this study's own solution of Komsa and Pasquarello's model for layered dielectrics. The single points are only of the charges that HSE06 holds. So small a cell can't show a shallow level. A layer's band edges are calculated apart, in the same functional on a k-mesh, and lined up by the potential at its inner atoms. They are the bulk material's, and lack a thin layer's confinement, though a monolayer's are those of the lone sheet. A crystal's have r²SCAN's shift from spin–orbit coupling, which nothing else has, and a glass's lie in the tails of its bands. No energy has vibrations or temperature.", "known_errors": "Against 10 measured activation energies of H₂'s reaction with dangling bonds and of the H's loss, with zero-point terms, HSE06 was 0.35 eV off on average (16% of their size). That missed our marks, but beat predicting no change between like cases. The others' mean misses were: HISS 0.36 eV (17%), r²SCAN 0.39 eV (18%). At the Si and Ge of a channel, its barriers counted from H₂ in the gas were on average 0.33 eV too low (21%), and its energies to free an H atom 0.48 eV too high (18%). Some of the measured barriers count from H₂ dissolved in the oxide, which could move that first error by 0.1 eV (6%) either way. Those are all in Si, SiGe, SiC or SiO₂, and no other material's, passivant's or step's energy was checked. r²SCAN's anharmonic X–H stretches were on average 2.6% from 12 measured ones, some of them on free surfaces. That failed our check, as it did no better between like cases than predicting no change. Against 10 measured levels of dangling bonds at Si and SiC under SiO₂, HSE06 was 0.58 eV off on average (28% of the gap). That failed our check, as it did no better between like cases than predicting no change. On Si its +1/0 levels were on average 0.31 eV too low (28%), and its 0/−1 levels 0.13 eV too high (12%). On SiC those of a C adatom over a second-layer C, which may not be the measured centre, were 2.01 eV too high (62%). Against 46 measured levels of main-group defects in bulk crystals, placed in the middle of such stacks' channels, HSE06 gave a value for 43, and was 0.13 eV off on average (7% of the gap). That missed our marks, but beat predicting no change between like cases. Against 24 measured levels of transition metals placed likewise, HSE06 was 0.18 eV off on average (13% of the gap). That passed our check. Against 9 measured levels in insulators, which are less surely assigned, HSE06 gave a value for 7, and was 0.54 eV off on average (8% of the insulator's calculated gap), mostly too low. That missed our marks, but beat predicting no change between like cases. Against 36 measured valence offsets at insulators, HSE06 was 0.73 eV off on average (36% of their size), mostly too low. That missed our marks, but beat predicting no change between like cases. HSE06's isotropic hyperfine couplings were a median of 22% from 9 measured ones. That missed our marks, but beat predicting no change between like cases. This stack's HSE06 barrier for holes from amorphous HfO₂ into amorphous SiO₂, as a mean over its interfaces, is 0.54 eV (53%) under the median of 2 laboratories' measurements. A 4×4 k-mesh moved r²SCAN's formation energies of seven defects by up to 0.03 eV (about 1%) in a stack on Si that is 12 Å wide, and a Si vacancy's by 0.18 eV (about 5%) in one of 11 Å. The search for forms had one round unless the method says two, and it can miss a lower one, above all in a glass. After one round, a harder search put some charge over 0.1 eV lower in r²SCAN in 18 of 70 random defects, by 0.55 eV on average (19% of those formation energies) and up to 1.3. After two, a third round did so in 8 of 50 others, by 0.47 eV on average (23% of those formation energies) and up to 1.0. A state with fewer than two unpaired electrons had our DFT code's light search for lower electronic states, and its standard one lowered none of 180 such states. In 139 defects, VASP's r²SCAN levels on the same structures differed by 0.02 eV on average (0.8% of the first layer's HSE06 gap). In 73 cases drawn at random, a wider search from another seed found a passivated form over 0.1 eV lower in r²SCAN for 21, by up to 3.44 eV (74% of its binding energy). In 69 cases, VASP's r²SCAN binding energy on the same structures differed by 0.03 eV on average (0.5%).", "notes": ["The lone interstitial: In HSE06's charge −1 it brings the new bonds Hf140–H290 and Hf239–O286. In HSE06's charge 0 the defect's rebonding has left Si82 short of a bond, about 5 Å away and 1.9 Å into the Si₀.₇₅Ge₀.₂₅ from interface 1, the upper (001) face of Si₀.₇₅Ge₀.₂₅ under SiO₂. In charge 0 an unpaired electron is centred there. A carrier on such an atom counts as staying at the defect, but the place given and the model of the images don't follow it there. ", "Bare: Other charges were tried only in r²SCAN, which gave none that HSE06 took up. This cell can't show a shallow level.", "Bare: The defect may have further levels in its own layer's wider gap, since a charge whose orbital lies in the bands of Si₀.₇₅Ge₀.₂₅ can't be kept on it here.", "With the passivant: Other charges were tried only in r²SCAN, which gave none that HSE06 took up. This cell can't show a shallow level.", "With the passivant: The defect may have further levels in its own layer's wider gap, since a charge whose orbital lies in the bands of Si₀.₇₅Ge₀.₂₅ can't be kept on it here.", "The interstitial H that some binding energies count from isn't at the named place in every charge. In HSE06 its charge −1 lies 2.8 Å into the amorphous SiO₂."], "conventions": "Edges, levels and orbitals count from each functional's own valence edge of Si₀.₇₅Ge₀.₂₅, where that layer comes nearest to the bare defect, though a lone interstitial inside that layer counts from the edge at its own place. A built-in field makes that edge vary with depth, which moves any energy that changes the charge. A binding energy is what it takes to remove the passivant, and a reaction energy is negative where passivation gives energy off. An energy at an edge or at mid-gap has the Fermi level there in Si₀.₇₅Ge₀.₂₅, and each defect in its lowest held charge. Atoms keep their numbers in the clean stack, added ones follow those, and z runs across the layers. Each near atom is at its periodic image nearest the defect, so a bond may cross the cell's edge. An IAO charge is an atom's charge in our DFT code's intrinsic atomic orbitals.", "band_edges_eV": {"HSE06": {"Si₀.₇₅Ge₀.₂₅": {"valence": 0.0, "conduction": 0.91}, "amorphous SiO₂": {"valence": -4.15, "conduction": 3.32}, "amorphous HfO₂": {"valence": -3.45, "conduction": 2.1}}, "HISS": {"Si₀.₇₅Ge₀.₂₅": {"valence": 0.0, "conduction": 1.17}, "amorphous SiO₂": {"valence": -4.67, "conduction": 3.87}, "amorphous HfO₂": {"valence": -3.9, "conduction": 2.45}}, "TASK": {"Si₀.₇₅Ge₀.₂₅": {"valence": 0.0, "conduction": 0.84}, "amorphous SiO₂": {"valence": -3.92, "conduction": 4.58}, "amorphous HfO₂": {"valence": -3.18, "conduction": 2.13}}, "r²SCAN": {"Si₀.₇₅Ge₀.₂₅": {"valence": 0.0, "conduction": 0.57}, "amorphous SiO₂": {"valence": -3.54, "conduction": 2.82}, "amorphous HfO₂": {"valence": -2.92, "conduction": 1.53}}, "G₀W₀ from HSE06, in the bulk crystal, on HSE06's scale, with no like correction to the defect's levels": {"known_error": "G₀W₀'s edges aren't shown to be better than the hybrids'. It has no vertex terms or vibrations, its gap of Si is 1.41 eV, or 26% over the 1.12 measured at room temperature, and a start from r²SCAN made seven crystals' gaps 6 to 15% narrower.", "Si₀.₇₅Ge₀.₂₅": {"valence": -0.55, "conduction": 0.63}}}, "binding_energy_eV": {"against 2 free H atoms": {"with both in charge 0": {"HSE06": 5.82, "HISS": 6.0, "r²SCAN": 5.98}, "at the valence edge": {"HSE06": 5.82, "HISS": 6.0, "r²SCAN": 5.98}, "at mid-gap": {"HSE06": 5.82, "HISS": 6.0, "r²SCAN": 5.98}, "at the conduction edge": {"HSE06": 5.82, "HISS": 6.0, "r²SCAN": 5.98}}, "against 2 separate atoms of interstitial H, as found at one place 1.2 Å into the amorphous SiO₂": {"at the valence edge, where HSE06 gives that the charge −1": {"HSE06": 2.09, "r²SCAN": 1.55}, "at mid-gap, where HSE06 gives that the charge −1": {"HSE06": 1.17, "r²SCAN": 0.98}, "at the conduction edge, where HSE06 gives that the charge −1": {"HSE06": 0.26, "r²SCAN": 0.41}}}, "reaction_energy_at_mid-gap_eV": {"exchanging atoms with H₂ molecules": {"HSE06": -1.29, "HISS": -1.47, "r²SCAN": -1.31}}, "effect on the gap of Si₀.₇₅Ge₀.₂₅": {"bare, it is neutral across the gap; with the passivant, it is neutral across the gap": ["HSE06", "HISS", "r²SCAN"]}, "lowest_held_charges_as_the_Fermi_level_rises_through_that_gap": {"bare": {"HSE06": ["0"], "HISS": ["0"], "TASK": ["0"], "r²SCAN": ["0"]}, "passivated": {"HSE06": ["0"], "HISS": ["0"], "r²SCAN": ["0"]}}, "charge_transition_levels_eV": {"bare": "No deep level was found.", "passivated": "No deep level was found."}, "agreement_of_the_functionals": {"spread_of_the_binding_energy_at_mid-gap": "0.18 eV, or 3% of HSE06's binding energy", "all_give_the_reaction_with_the_elements_one_sign": true, "all_give_one_effect_on_the_gap": true}, "bare_at_mid-gap_in_HSE06": [{"charge": "0", "net_spin_moment_mu_B": 0, "atoms": [{"atom": "Si275", "bonds_angstrom": {"O205": 1.626, "O214": 1.63, "O103": 1.649, "Si89": 2.482}, "bond_angles_degrees": [99.5, 106.1, 106.7, 108.8, 112.8, 121.9], "iao_charge": 1.46, "iao_charge_in_the_clean_stack": 1.83}, {"atom": "Si89", "bonds_angstrom": {"O98": 1.654, "Si83": 2.348, "Si86": 2.437, "Si275": 2.482}, "bond_angles_degrees": [95.9, 96.4, 99.2, 101.4, 108.2, 151.7], "iao_charge": 0.45, "iao_charge_in_the_clean_stack": 1.06}], "distances_across_the_defect_angstrom": {"Si275–Si89": 2.48}, "new_bonds_angstrom": {"Si89–Si275": 2.48}, "largest_move_of_a_host_atom_angstrom": {"within 5 Å": 0.32, "beyond": 0.14}, "included_correction_for_periodic_images_eV": 0.0}], "passivated_in_HSE06": [{"charge": "0", "net_spin_moment_mu_B": 0, "atoms": [{"atom": "H290", "bonds_angstrom": {"Si89": 1.485}, "iao_charge": -0.1}, {"atom": "H291", "bonds_angstrom": {"Si275": 1.468}, "iao_charge": -0.19}, {"atom": "Si275", "bonds_angstrom": {"H291": 1.468, "O214": 1.619, "O103": 1.625, "O205": 1.625}, "bond_angles_degrees": [107.1, 109.1, 109.3, 109.4, 110.4, 111.6], "iao_charge": 1.58, "iao_charge_in_the_clean_stack": 1.83}, {"atom": "Si89", "bonds_angstrom": {"H290": 1.485, "O98": 1.649, "Si86": 2.328, "Si83": 2.333}, "bond_angles_degrees": [106.1, 107.1, 107.3, 110.9, 112.3, 112.7], "iao_charge": 0.68, "iao_charge_in_the_clean_stack": 1.06}], "distances_across_the_defect_angstrom": {"Si275–Si89": 4.26}, "new_bonds_angstrom": {"Si89–H290": 1.49, "Si275–H291": 1.47}, "largest_move_of_a_host_atom_angstrom": {"within 5 Å": 1.18, "beyond": 0.09}, "included_correction_for_periodic_images_eV": 0.0, "near_atoms_angstrom": {"O205": [-0.51, -1.19, 0.82], "Si275": [1.07, -0.83, 0.87], "H290": [-1.16, 1.02, -1.02], "O214": [1.26, 0.69, 1.41], "O103": [1.77, -1.0, -0.58], "Si89": [-0.52, 1.62, -2.22], "Si175": [-1.92, -1.98, 0.86], "H291": [1.75, -1.75, 1.79], "O107": [-2.83, -1.44, -0.38], "O98": [0.58, 2.72, -1.69], "Si92": [2.38, -0.76, -2.1], "Si254": [1.25, 2.08, 2.23], "Si83": [0.67, 0.07, -3.49], "O156": [-0.28, 2.53, 2.56], "Si96": [-3.52, -1.68, -1.86], "Si86": [-2.05, 2.77, -3.55], "O105": [-3.58, 3.56, -0.85], "O264": [0.71, -1.8, 4.83], "O173": [3.3, -1.27, 4.57], "Si135": [2.16, -2.31, 5.06], "O143": [2.39, -3.74, 4.36]}}], "hydrogen's_vibrations_in_r²SCAN": {"charge": "0", "stretches_with_only_that_bond's_atoms_moving_per_cm": [{"bond": "Si275–H291", "length_angstrom": 1.468, "with_H": {"harmonic": 2287, "anharmonic_fundamental": 2220}, "with_D": {"harmonic": 1645, "anharmonic_fundamental": 1610}}], "harmonic_modes_of_its_H_with_all_other_atoms_held_per_cm": [645, 748, 830, 843, 2157, 2250], "their_zero_point_energy_eV": {"H": 0.463, "D": 0.328}}, "higher_forms_with_the_passivant": {"charge 0": {"r²SCAN": [{"eV_higher": 0.55, "net_spin_moment_mu_B": 0, "new_bonds_angstrom": {"Si89–H291": 1.48, "Si275–H290": 1.45}}, {"eV_higher": 0.86, "net_spin_moment_mu_B": 0, "new_bonds_angstrom": {"Si89–H291": 1.49, "Si135–H290": 1.79, "Hf140–O277": 2.6, "O165–Hf274": 2.3, "Si275–H290": 1.59}, "broken_bonds_angstrom": {"Si135–O200": 3.42, "Hf136–O165": 2.87, "O173–Hf208": 3.85}}, {"eV_higher": 2.27, "net_spin_moment_mu_B": 0, "new_bonds_angstrom": {"O98–H291": 0.98, "Si275–H290": 1.47}}]}}, "charges_tried_and_not_held_with_the_passivant": {"r²SCAN": {"+1": "a hole lay in the stack's own filled states, wholly or in part"}}, "run_times": ["r²SCAN relaxation in our DFT code, 41 runs (288 to 290 atoms): 195 to 1,367 s each on 16 vCPUs (AMD EPYC, AMD EPYC 9755, Intel Xeon, Intel Xeon 6975P-C, Intel Xeon Platinum 8488C).", "search of the defect's forms with the learned potential PET-MAD, 6 runs (288 to 290 atoms): 269 to 592 s each on 16 vCPUs (AMD EPYC, Intel Xeon).", "r²SCAN single point with a search for lower states in our DFT code, 5 runs (288 to 290 atoms): 242 to 1,116 s each on 32 vCPUs (AMD EPYC, Intel Xeon).", "r²SCAN rough single points on the proposed forms in our DFT code, 14 runs (288 to 290 atoms): 87 to 813 s each on 16 vCPUs (AMD EPYC, AMD EPYC 9755, Intel Xeon, Intel Xeon 6975P-C).", "r²SCAN relaxation in our DFT code, 8 runs (288 to 290 atoms): 321 to 1,064 s each on 32 vCPUs (AMD EPYC, AMD EPYC 9755, Intel Xeon).", "relaxations with a learned potential, and not DFT, 8 runs (288 to 290 atoms): 5 to 20 s each on one shared H100.", "HSE06 relaxation in our DFT code, 4 runs (288 to 290 atoms): 480 to 1,496 s each on 32 vCPUs (AMD EPYC, Intel Xeon).", "HSE06 single point with a search for lower states in our DFT code (289 atoms): 87 s on one H200.", "HSE06 single point with a search for lower states in our DFT code, 5 runs (288 to 290 atoms): 75 to 84 s each on one H100.", "HISS single point with a search for lower states in our DFT code, 3 runs (288 to 290 atoms): 96 to 105 s each on one H100.", "TASK single point with a search for lower states in our DFT code, 2 runs (288 to 289 atoms): 222 to 324 s each on 32 vCPUs (AMD EPYC).", "r²SCAN relaxation in our DFT code, 6 runs (289 to 290 atoms): 20 to 26 s each on one H100.", "HSE06 relaxation in our DFT code, 3 runs (290 atoms): 25 to 49 s each on one H100.", "r²SCAN displacements of hydrogen in our DFT code (290 atoms): 3,770 s on 16 vCPUs (Intel Xeon).", "r²SCAN single point with a search for lower states in our DFT code (290 atoms): 27 s on one H100."]}